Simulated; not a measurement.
{"formula": "Cu2MgMn3O8", "space_group": "P4_332", "property": "surface energy and band edges", "of": {"face": "(1 1 1)", "terminations": ["Mg (out of MgMn3), with 3 Cu at 0.56 Å beneath it as cut", "3 Mn (out of MgMn3), with 3 Cu at 0.56 Å beneath it as cut"]}, "method": {"name": "r²SCAN on a slab", "program": "dft"}, "notes": ["The cut shares one plane's atoms unevenly between the two sides, and a face that ends in a whole plane can have very different values.", "The cut breaks 7.6 Mn–O (1.90 to 1.95 Å), 6.8 Cu–O (1.98 to 2.01 Å) and 2.5 Mg–O (2.07 Å) bonds per nm², for the two new faces together.", "The slab's two sides differ, so its energy and stress are their means, and any pair of numbers is in the order of the terminations.", "The slab is bare and stoichiometric. A learned potential (PET-OMat) chose its cut and starting positions, from which r²SCAN relaxed it, with its middle held.", "The remaining notes are on the crystal's structure and ground state.", "r²SCAN can choose the wrong magnetic order, or give one to a crystal that really has none."], "caution": "Some of these results are doubtful; see the notes after them.", "values": {"mean_surface_energy_J_per_m2": null, "ionisation_energy_eV": null, "electron_affinity_eV": null}, "structure": {"cell": {"a": 8.253}, "sites": [["Cu", "8c", 0.5067, 0.5067, 0.5067], ["Mg", "4a", 0.125, 0.125, 0.125], ["Mn", "12d", 0.125, 0.6197, 0.6303], ["O", "8c", 0.3661, 0.3661, 0.3661], ["O", "24e", 0.0993, 0.8758, 0.107]], "relaxed_in": "r²SCAN", "starting_structure": "a calculated one from the Materials Project", "slab": {"atoms": 280, "thickness_A": 23.8, "surface_cell": {"a": 11.67, "b": 11.67, "gamma": 60.0}}}, "ground_state": {"method": "r²SCAN", "program": "dft", "energy_above_hull_meV_per_atom": 0, "magnetic_order": "ferromagnetic"}, "notes_on_the_results": {"notes": ["Those differ slightly, which adds to the error of any difference between the runs, and can by itself fail a check.", "The slab, or the cell that it's set against, may not have kept the crystal's state of spins and orbitals, since the slab has under a quarter of that cell's gap. So its figures are unreliable, and none is given as a value.", "In r²SCAN+U (U = 1.7 eV on Mn) the crystal has a gap of 0.17 eV. Here it's relaxed and cut without the U, which our slabs keep only for closed shells, or for magnets with a clear gap. The slab's d or f electrons may still have settled in other orbitals than the crystal's, which isn't checked directly.", "The remaining notes are on the crystal's structure and ground state.", "Without a U, the gap in r²SCAN of a compound with moments on an open d shell can be several times too narrow."], "on_the_method": {"known_error": "None applies, since it gives no value."}}, "run_times": {"this_property": ["The learned potential PET-OMat, first guess at the structure, which DFT may not use (56 atoms): 18 s on 4 vCPUs (AMD EPYC).", "The learned potential PET-OMat, screening and relaxations of candidate slabs, 6 runs: from 8 s (at most 96 atoms) to 7.1 min (at most 198 atoms, 4 faces) on 16 vCPUs (AMD EPYC), summing to 17 min.", "r²SCAN relaxation in a fixed cell, 7 runs (spin-polarised, cell with vacuum): from 3.3 min (112 atoms, 9 k-points, 9 steps) to 27 min (112 atoms, 20 k-points, 8 steps) on 16 vCPUs, summing to 55 min.", "r²SCAN relaxation in a fixed cell, 3 runs (spin-polarised, cell with vacuum): from 13 min (280 atoms, 16 k-points, 5 steps) to 22 min (168 atoms, 20 k-points, 7 steps) on 32 vCPUs (Intel Xeon), summing to 54 min.", "r²SCAN single point, 17 runs (spin-polarised): from 40 s (56 atoms, 72 k-points) to 16 min (280 atoms, 9 k-points, cell with vacuum) on 16 vCPUs, summing to 1.7 h.", "r²SCAN single point, 6 runs (spin-polarised, cell with vacuum): from 8.9 min (280 atoms, 25 k-points) to 34 min (168 atoms, 35 k-points) on 32 vCPUs, summing to 2.4 h.", "r²SCAN single point with band energies, 3 runs (spin-polarised): from 15 s (56 atoms, 32 k-points, bands at 1 k-point) to 13 min (168 atoms, 16 k-points, bands at 16 k-points, cell with vacuum) on 16 vCPUs (AMD EPYC), summing to 14 min.", "r²SCAN single point with band energies (280 atoms, 25 k-points, bands at 6 k-points, spin-polarised, cell with vacuum): 12 min on 32 vCPUs (AMD EPYC).", "HSE06 single point with band energies, 2 runs (56 atoms, 2×2×2 k-mesh, bands at 2 k-points, spin-polarised): 63 s to 2.2 min each on 32 vCPUs.", "PBEsol+U single point, 6 runs (56 atoms, 4 k-points, spin-polarised): 10 to 41 s each on 4 vCPUs, summing to 2.4 min.", "PBEsol+U search for the lowest filling of the orbitals (56 atoms, 4 k-points, spin-polarised, light settings): 16 s on 4 vCPUs (AMD EPYC).", "HSE06 single point (112 atoms, 4 k-points, spin-polarised, cell with vacuum): 15 min on 16 vCPUs (Intel Xeon).", "HSE06 single point (112 atoms, 6 k-points, spin-polarised, cell with vacuum): 14 min on 32 vCPUs (AMD EPYC).", "r²SCAN relaxation in a fixed cell (168 atoms, 4 k-points, spin-polarised, cell with vacuum, 6 steps): 38 min on 16 vCPUs (AMD EPYC).", "Together these used 187 vCPU-hours.", "These runs were for 5 cuts of its faces together."]}}